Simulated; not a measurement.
{"material": "amorphous Si₀.₅Y₀.₅O₁.₅N₀.₁₇ on 4H-SiC", "family": "amorphous insulators on GaN and silicon carbide", "design": {"channel": "4H-SiC", "host": "Si", "guest": "Y", "share": 0.5, "nitrogen": 0.1}, "what": "one cell of amorphous Si₀.₅Y₀.₅O₁.₅N₀.₁₇", "formula": "Y21N7O63Si21", "method": "Quenched from the melt with the learned potential PET-MAD, which also gave the vibrations, and relaxed with its cell in r²SCAN (our DFT code). The gap with vibrations is from one snapshot, so its difference from the gap at rest is noisy. A gap is at Γ. It passes over one filled level for every 20 anions, and up to as many empty ones that are spread over fewer than ten atoms. The optical permittivity is from r²SCAN in VASP.", "check_against_measurements": {"summary": "Barriers for holes were compared with 18 photoemission values from three groups, mostly of simple oxides on GaN. A change of insulator within one group's values was 0.63 eV off, against 1.03 eV for predicting no change, but among the metal oxides alone it was hardly better than predicting no change. Barriers for electrons failed the same check (1.6 eV off, no better than no change), and oxynitrides, the interface's own dipole and the other properties are unchecked.", "properties": {"barrier for holes": {"bar": "missed, with an error in a change of 0.63 eV, where 0.5 was allowed and predicting no change gives 1.03", "least_change_taken_as_resolved": "0.65 eV"}}, "failed": {"barrier for electrons": "an error in a change of 1.63 eV, against a bar of 0.50 and 1.60 for predicting no change"}}, "known_limit": "Against 12 measured cases on GaN and SiC, ten of this method's conduction edges were within about 0.8 eV, as often high as low. MgO's was about 3 eV too low, and that of an oxide of Al and Ti 1.5 eV too high. So a change in the barrier for electrons between insulators was no better than predicting none.", "caveats": ["By our own rule, a cell is partly crystallised if its cations' strongest Bragg peak is over half a perfect crystal's. Glassy ones have 0.15 to 0.4 of it, and some lie between.", "The hybrid's gaps of these glasses can miss those of real films by about 2 eV either way. Silica's is 9.9 eV against a measured 8.9 (Afanas'ev and Stesmans, 2000), and MgO's barriers on GaN are 2.3 eV for holes and 0.1 for electrons, against a measured 1.2 and 2.8 (Supardan and colleagues, 2019)."], "quench_ps": 14.1, "partly_crystallised": false, "density_g_cm3": 4.001, "optical_permittivity_zz": 3.244, "gap_ev": {"r2scan": 4.391, "hse06": 5.329, "dielectric_dependent_pbe0": 6.576, "dielectric_dependent_pbe0_with_vibrations": 6.338}, "cations": {"Si": {"anions_around": 4.0, "median_bond_angstrom": 1.639}, "Y": {"anions_around": 7.048, "median_bond_angstrom": 2.359}}, "largest_force_left_ev_angstrom": 0.04, "structure_from_learned_potential": {"lattice_angstrom": [[11.423, 0.0, 0.0], [0.0, 11.423, 0.0], [0.0, 0.0, 11.423]], "sites_fractional": [["O", 0.2493, 0.3691, 0.4424], ["Si", 0.5419, 0.0168, 0.3425], ["Si", 0.0233, 0.238, 0.0164], ["Si", 0.9976, 0.2833, 0.5193], ["Y", 0.6812, 0.7554, 0.7927], ["O", 0.8767, 0.2289, 0.5643], ["O", 0.8153, 0.0518, 0.7075], ["O", 0.1566, 0.5024, 0.8027], ["Y", 0.9215, 0.3747, 0.2952], ["N", 0.2724, 0.9953, 0.9624], ["O", 0.384, 0.3159, 0.265], ["Y", 0.8386, 0.5197, 0.591], ["Si", 0.8594, 0.3825, 0.8708], ["O", 0.0984, 0.8021, 0.5139], ["O", 0.5341, 0.9094, 0.0559], ["O", 0.5349, 0.292, 0.0991], ["O", 0.309, 0.7985, 0.1151], ["O", 0.6175, 0.5199, 0.2222], ["O", 0.3437, 0.3746, 0.6825], ["Si", 0.8298, 0.8242, 0.0024], ["Y", 0.2831, 0.3929, 0.8832], ["Y", 0.9815, 0.1327, 0.7293], ["Si", 0.8683, 0.705, 0.3335], ["Si", 0.2344, 0.4989, 0.3765], ["O", 0.034, 0.2345, 0.3895], ["O", 0.7564, 0.7405, 0.0911], ["Y", 0.1651, 0.4519, 0.6197], ["O", 0.4858, 0.693, 0.8359], ["O", 0.159, 0.2147, 0.9548], ["Si", 0.5252, 0.5929, 0.9292], ["O", 0.2106, 0.8479, 0.3144], ["Y", 0.3571, 0.1953, 0.4964], ["O", 0.051, 0.011, 0.8525], ["O", 0.6649, 0.5852, 0.9096], ["O", 0.6103, 0.6144, 0.4214], ["O", 0.8218, 0.5682, 0.296], ["Y", 0.6885, 0.2274, 0.4942], ["N", 0.0524, 0.3435, 0.1159], ["Y", 0.4312, 0.4909, 0.168], ["O", 0.3078, 0.9098, 0.544], ["Y", 0.7706, 0.5413, 0.0673], ["O", 0.732, 0.9084, 0.9371], ["Si", 0.129, 0.4726, 0.1258], ["Y", 0.5627, 0.2832, 0.8922], ["O", 0.3192, 0.1682, 0.1134], ["O", 0.5023, 0.3186, 0.5115], ["O", 0.1138, 0.988, 0.1655], ["N", 0.1312, 0.4718, 0.2749], ["Y", 0.3135, 0.9682, 0.2007], ["Si", 0.9729, 0.0121, 0.151], ["O", 0.5331, 0.9318, 0.8309], ["O", 0.8683, 0.745, 0.8913], ["O", 0.4688, 0.8949, 0.3149], ["O", 0.7416, 0.3383, 0.9386], ["O", 0.959, 0.276, 0.8882], ["Si", 0.5647, 0.6392, 0.5557], ["Y", 0.3855, 0.8222, 0.9507], ["O", 0.627, 0.1116, 0.9687], ["O", 0.9059, 0.5, 0.9356], ["O", 0.8034, 0.3814, 0.1566], ["O", 0.5778, 0.3457, 0.7172], ["O", 0.1397, 0.799, 0.9327], ["N", 0.5322, 0.076, 0.475], ["O", 0.4626, 0.4639, 0.925], ["Y", 0.0941, 0.9749, 0.4007], ["O", 0.4953, 0.6467, 0.0596], ["O", 0.9344, 0.8927, 0.0686], ["Si", 0.9825, 0.7504, 0.5699], ["Y", 0.7426, 0.2122, 0.1178], ["Si", 0.6881, 0.5234, 0.3445], ["N", 0.765, 0.1925, 0.3173], ["O", 0.092, 0.2712, 0.6257], ["O", 0.2494, 0.102, 0.357], ["O", 0.4826, 0.7538, 0.5518], ["O", 0.112, 0.0361, 0.5967], ["O", 0.988, 0.6467, 0.6701], ["Si", 0.7938, 0.9541, 0.6106], ["Y", 0.4912, 0.9432, 0.6194], ["Si", 0.2371, 0.987, 0.6406], ["Y", 0.6073, 0.7927, 0.2102], ["O", 0.783, 0.0193, 0.4826], ["O", 0.9851, 0.4261, 0.4999], ["O", 0.3469, 0.5704, 0.3208], ["O", 0.8492, 0.4072, 0.7344], ["N", 0.9361, 0.1368, 0.08], ["O", 0.2318, 0.9007, 0.7558], ["O", 0.3378, 0.0882, 0.658], ["O", 0.4825, 0.5325, 0.5995], ["O", 0.0853, 0.5937, 0.0629], ["O", 0.6753, 0.8827, 0.6414], ["Si", 0.4408, 0.2229, 0.1771], ["Si", 0.161, 0.9319, 0.8806], ["Si", 0.4777, 0.3937, 0.6302], ["Y", 0.1867, 0.2638, 0.2694], ["O", 0.6821, 0.6376, 0.6383], ["O", 0.7518, 0.779, 0.3267], ["O", 0.4868, 0.104, 0.2376], ["O", 0.6712, 0.9838, 0.2829], ["N", 0.9222, 0.996, 0.2895], ["O", 0.9009, 0.8592, 0.6132], ["Si", 0.6036, 0.9752, 0.9483], ["Si", 0.7957, 0.0482, 0.3397], ["O", 0.2033, 0.5839, 0.4886], ["O", 0.2628, 0.4492, 0.0706], ["Si", 0.2821, 0.1393, 0.9722], ["Y", 0.0348, 0.636, 0.8702], ["Y", 0.1192, 0.7754, 0.1427], ["Y", 0.2959, 0.7488, 0.447], ["O", 0.8998, 0.6786, 0.4735], ["O", 0.9829, 0.7314, 0.2632], ["O", 0.3753, 0.2188, 0.9007], ["O", 0.7338, 0.4224, 0.4348]]}, "structure_after_r2scan": {"lattice_angstrom": [[11.217, 0.012, 0.165], [0.012, 11.45, 0.182], [0.165, 0.182, 11.517]], "sites_fractional": [["O", 0.2407, 0.3675, 0.4418], ["Si", 0.5451, 0.0272, 0.3462], ["Si", 0.0289, 0.2373, 0.0171], ["Si", 0.987, 0.2829, 0.5219], ["Y", 0.6916, 0.7637, 0.7892], ["O", 0.8608, 0.2344, 0.5708], ["O", 0.8157, 0.04, 0.7115], ["O", 0.1605, 0.5023, 0.8023], ["Y", 0.9094, 0.3723, 0.2962], ["N", 0.2848, 0.9909, 0.9556], ["O", 0.377, 0.3167, 0.2549], ["Y", 0.8265, 0.5116, 0.5933], ["Si", 0.8684, 0.3829, 0.8734], ["O", 0.0906, 0.8009, 0.5212], ["O", 0.5387, 0.9069, 0.0668], ["O", 0.5356, 0.3017, 0.0889], ["O", 0.3188, 0.793, 0.1253], ["O", 0.6101, 0.5422, 0.2245], ["O", 0.3391, 0.3685, 0.6771], ["Si", 0.8337, 0.8257, 0.0083], ["Y", 0.287, 0.3889, 0.8791], ["Y", 0.9771, 0.1296, 0.737], ["Si", 0.8765, 0.7017, 0.3412], ["Si", 0.2249, 0.4979, 0.3765], ["O", 0.0269, 0.2327, 0.3952], ["O", 0.7546, 0.7436, 0.099], ["Y", 0.1535, 0.4494, 0.6234], ["O", 0.4949, 0.6973, 0.82], ["O", 0.1675, 0.2113, 0.9585], ["Si", 0.5261, 0.5862, 0.9056], ["O", 0.2112, 0.8505, 0.317], ["Y", 0.3469, 0.1973, 0.4936], ["O", 0.0585, 0.0097, 0.856], ["O", 0.6707, 0.5871, 0.9037], ["O", 0.6092, 0.6292, 0.4227], ["O", 0.8201, 0.5733, 0.2984], ["Y", 0.6764, 0.2334, 0.4956], ["N", 0.0519, 0.3417, 0.1153], ["Y", 0.4233, 0.4984, 0.1714], ["O", 0.2958, 0.9158, 0.5361], ["Y", 0.7699, 0.55, 0.0641], ["O", 0.7405, 0.9127, 0.9416], ["Si", 0.1278, 0.4721, 0.1227], ["Y", 0.5727, 0.2806, 0.8791], ["O", 0.3302, 0.1601, 0.1076], ["O", 0.4907, 0.3246, 0.4979], ["O", 0.1227, 0.9869, 0.1542], ["N", 0.1305, 0.4686, 0.2704], ["Y", 0.3219, 0.9654, 0.2004], ["Si", 0.9795, 0.0123, 0.1481], ["O", 0.5406, 0.9285, 0.8416], ["O", 0.8751, 0.7437, 0.9027], ["O", 0.4726, 0.9059, 0.3213], ["O", 0.7483, 0.3319, 0.9388], ["O", 0.9714, 0.279, 0.8882], ["Si", 0.5606, 0.6448, 0.5591], ["Y", 0.3968, 0.8119, 0.957], ["O", 0.6273, 0.1117, 0.9725], ["O", 0.9102, 0.4989, 0.9365], ["O", 0.791, 0.3885, 0.1588], ["O", 0.5832, 0.3289, 0.6929], ["O", 0.1529, 0.7962, 0.9368], ["N", 0.5297, 0.0806, 0.4782], ["O", 0.4716, 0.4577, 0.8834], ["Y", 0.0944, 0.975, 0.4045], ["O", 0.4752, 0.6275, 0.032], ["O", 0.9382, 0.8909, 0.075], ["Si", 0.9753, 0.7402, 0.5781], ["Y", 0.7384, 0.216, 0.1195], ["Si", 0.6811, 0.5336, 0.3449], ["N", 0.7709, 0.1984, 0.3204], ["O", 0.0822, 0.2685, 0.6259], ["O", 0.2486, 0.1022, 0.3545], ["O", 0.4707, 0.7547, 0.555], ["O", 0.0974, 0.0331, 0.5998], ["O", 0.985, 0.6342, 0.6756], ["Si", 0.7927, 0.951, 0.6113], ["Y", 0.4793, 0.942, 0.6212], ["Si", 0.2264, 0.986, 0.6384], ["Y", 0.6193, 0.8022, 0.2326], ["O", 0.8014, 0.0168, 0.4845], ["O", 0.9757, 0.4249, 0.4969], ["O", 0.3411, 0.5731, 0.3244], ["O", 0.8572, 0.4062, 0.7381], ["N", 0.9358, 0.1357, 0.0766], ["O", 0.2323, 0.8961, 0.7516], ["O", 0.3261, 0.088, 0.6554], ["O", 0.4844, 0.5299, 0.5989], ["O", 0.0797, 0.5953, 0.0652], ["O", 0.6647, 0.889, 0.6358], ["Si", 0.4426, 0.2274, 0.1697], ["Si", 0.1714, 0.9297, 0.8809], ["Si", 0.474, 0.3896, 0.6209], ["Y", 0.1799, 0.2632, 0.2698], ["O", 0.6789, 0.6433, 0.6386], ["O", 0.768, 0.7894, 0.336], ["O", 0.5012, 0.1168, 0.2378], ["O", 0.6793, 0.9905, 0.2913], ["N", 0.9313, 0.0001, 0.2881], ["O", 0.8841, 0.8391, 0.63], ["Si", 0.6076, 0.9747, 0.9559], ["Si", 0.8053, 0.0546, 0.3433], ["O", 0.1877, 0.5799, 0.4867], ["O", 0.264, 0.4538, 0.0616], ["Si", 0.2921, 0.1338, 0.9689], ["Y", 0.0425, 0.6365, 0.8726], ["Y", 0.1249, 0.7755, 0.144], ["Y", 0.2856, 0.7473, 0.4524], ["O", 0.8986, 0.67, 0.4807], ["O", 0.9974, 0.7256, 0.2751], ["O", 0.3852, 0.2156, 0.8935], ["O", 0.72, 0.4265, 0.4321]]}, "run_times": ["r²SCAN and HSE06 on the channel's crystal in our DFT code (8 atoms): 8 s on 16 vCPUs (Intel Xeon).", "melt, quench and vibrations of the glass with PET-MAD, 6 runs (112 atoms): 2,660 to 3,033 s each on 4 vCPUs (AMD EPYC).", "r²SCAN relaxation of the glass in our DFT code, 6 runs (112 atoms): 192 to 630 s each on 16 vCPUs (AMD EPYC, Intel Xeon).", "levels of the glass in our DFT code, once with HSE06 and twice with dielectric-dependent PBE0, 6 runs (112 atoms): 183 to 418 s each on 16 vCPUs (AMD EPYC, Intel Xeon).", "melt and quench of the insulator on the channel with PET-MAD, 10 runs (281 atoms): 940 to 2,729 s each on 16 vCPUs (AMD EPYC, Intel Xeon).", "r²SCAN relaxation of the stack in our DFT code, 10 runs (377 atoms): 200 to 471 s each on 16 vCPUs (AMD EPYC, Intel Xeon)."]}